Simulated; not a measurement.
{"formula": "Y2IrGa6", "space_group": "C2/m", "property": "orbital make-up of the electronic states", "method": {"name": "r²SCAN, with Löwdin's projections of the states", "program": "our DFT code", "known_error": "In our tests on 61 crystals, our DFT code and VASP agreed within 0.05 eV on a centre and 1 point on a share nine times in ten, but another choice of orbitals often changes a share by 10 to 60% of itself, and typically moves a centre by 0.1 eV, or by 0.3 for an early metal's d and 0.7 for a metal's p."}, "notes": ["Our DFT code projects the states on free atoms' orbitals, made orthogonal by Löwdin's method, and our own script averages over energy, so counts and shares are approximate.", "A shell's centre is the mean energy of the middle 80% of its filled states, over all its element's atoms, and its marks are the means around their 10% and 90% points. Its count includes its share of the bonds, so a formally empty shell has one too.", "Energies are from the Fermi level, and states are counted down to −12 eV, or −17 for Y 4d, Ga 4s and Ga 4p. A shell may have gaps between its marks, so its centre is a mean and needn't be a level. Weight in a distant band can pull a mark far out, and the centre too.", "Densities of states are of both spins, and are converged to about 5%, except beside narrow peaks and in dips. Those at the Fermi level are averaged over about 0.1 eV, so beside a steep edge they take in its tail.", "The rest of the states lies in shells that aren't named, such as most elements' outer s, or in no orbital, as between the atoms. Most metals' empty p shells aren't projected on, so their neighbours' counts and shares take in part of that weight.", "The d shell of Y is wide enough to take in part of the neighbours' states, so its weight in the filled states and at the Fermi level can be too high.", "These states are calculated without spin–orbit coupling, which would split Ir 5d."], "structure": {"cell": {"a": 10.341, "b": 5.59, "c": 5.794, "beta": 99.06}, "sites": [["Y", "4i", 0.3543, 0, 0.1476], ["Ir", "2a", 0, 0, 0], ["Ga", "4i", 0.1587, 0, 0.7041], ["Ga", "8j", 0.1165, 0.2606, 0.3312]], "relaxed_in": "r²SCAN", "starting_structure": "a calculated one from the Alexandria database"}, "values": {"filled_shells": {"Y 4d": {"electrons_per_atom": 2.2, "centre_eV": -2.64, "lower_mark_eV": -7.0, "upper_mark_eV": -0.4}, "Ir 5d": {"electrons_per_atom": 8.0, "centre_eV": -3.01, "lower_mark_eV": -4.9, "upper_mark_eV": -1.2}, "Ga 4s": {"electrons_per_atom": 1.0, "centre_eV": -6.69, "lower_mark_eV": -10.1, "upper_mark_eV": -2.7}, "Ga 4p": {"electrons_per_atom": 2.1, "centre_eV": -3.53, "lower_mark_eV": -8.3, "upper_mark_eV": -0.8}}, "states_at_the_fermi_level_per_eV_per_atom": 0.41, "mean_states_per_eV_per_atom_in_ranges_from_the_fermi_level": {"−1.5 to 0 eV": 0.44, "−0.3 to 0 eV": 0.45, "0 to 0.3 eV": 0.41, "0 to 1.5 eV": 0.36}, "shares_at_the_fermi_level_percent": {"Ga 4p": 41, "Y 4d": 30, "Ir 5d": 19, "Ga 4s": 6, "the rest": 4}, "states_at_the_fermi_level_per_eV_per_atom_of_its_element": {"Y 4d": 0.55, "Ir 5d": 0.7, "Ga 4s": 0.035, "Ga 4p": 0.25}}, "ground_state": {"method": "r²SCAN", "program": "our DFT code", "energy_above_hull_meV_per_atom": 103, "magnetic_order": "none"}, "notes_on_the_results": {"notes": ["Within 1.5 eV of the Fermi level the density of states, per eV and atom and averaged over about 0.1 eV, is highest (0.55) at −1.15 eV. Within 1.5 eV of the Fermi level it is lowest (0.21) at +1.05 eV."]}, "run_times": {"this_property": ["Our DFT code, r²SCAN single point with density of states (9 atoms, 294 k-points, 2,352-point k-mesh for the density of states): 64 s on 16 vCPUs (Intel Xeon)."]}}